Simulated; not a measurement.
{"formula": "Ag5Au4Al2", "space_group": "P2/m", "property": "relaxed structure and formation energy", "method": {"name": "r²SCAN", "program": "our DFT code", "known_error": "On alloys and other crystals with few anions or none in our tests, it missed measured formation enthalpies by 0.05 eV per atom and volumes by 1.5% on average. Its competing phases and elements may have used any of our builds. Put on one zero, their energies agreed within 0.13 meV per atom in nine of ten, but about one magnetic run in fifty ended in another state."}, "notes": ["A learned potential took the relaxation's first steps, and DFT finished it. No distortion of lower symmetry was looked for, except any that an order of spins or orbitals brings, so the crystal may be unstable against one.", "The values with spin–orbit coupling rest on a further run, with no atom moved. All the others leave it out. In our tests on six compounds, our DFT code and VASP differed by 0.01 eV per atom on average in the coupling's effect on the formation energy.", "The hull is built from a list of measured and predicted phases of these elements, in the same method. Most of those were relaxed by a learned potential and then loosely by DFT, which in a few left the potential's cell as it was.", "In our tests the cohesive energies of 22 transition metals missed by 0.4 eV per atom on average, and a compound carries its elements' errors in proportion.", "The states at the Fermi level are averaged over about 0.1 eV.", "A label such as Ag1 counts that element's sites, in the structure's order.", "The formation energy is relative to fcc Ag, fcc Au and fcc Al.", "Our list of phases has no other structure of this formula, so none was compared."], "values": {"formation_energy_eV_per_atom": -0.149, "energy_above_hull_meV_per_atom": 42, "cohesive_energy_eV_per_atom": 3.35, "band_gap_eV": 0.0, "states_at_fermi_level_per_eV_per_atom": 0.25, "unenhanced_sommerfeld_coefficient_mJ_per_K2_per_mol_of_atoms": 0.6, "density_g_per_cm3": 12.04, "volume_Å3_per_atom": 17.32, "magnetic_order": "none", "formation_energy_with_spin_orbit_eV_per_atom": -0.159, "band_gap_with_spin_orbit_eV": 0.0, "states_at_fermi_level_with_spin_orbit_per_eV_per_atom": 0.26, "dimensions_of_bonding": 3, "is_polar": false, "nearest_neighbours_Å": {"Au–Al": 2.57, "Ag–Al": 2.75, "Ag–Ag": 2.8}, "neighbours": {"Ag1": "6 Ag (2 at 2.80, 2 at 2.89 and 2 at 2.96 Å) and 4 Au at 2.85 Å", "Ag2": "1 Al at 2.80 Å, 5 Ag at 2.89 to 3.19 Å and 6 Au (2 at 2.90, 2 at 3.06 and 2 at 3.12 Å)", "Ag3": "1 Al at 2.75 Å, 4 Ag (1 at 2.80, 2 at 2.89 and 1 at 2.99 Å) and 6 Au (2 at 2.91, 2 at 2.99 and 2 at 3.05 Å)", "Au1": "4 Al (2 at 2.67 and 2 at 2.71 Å), 2 Au at 2.89 Å and 6 Ag (2 at 2.90, 2 at 2.99 and 2 at 3.06 Å)", "Au2": "2 Al at 2.57 Å (68° apart), 8 Ag at 2.85 to 3.12 Å and 2 Au at 2.89 Å", "Al": "6 Au (2 at 2.57, 2 at 2.67 and 2 at 2.71 Å), 2 Ag at 2.75 and 2.80 Å and 3 Al (1 at 2.84 and 2 at 2.89 Å)"}, "lowest_mixture_of_other_formulas": [{"formula": "Ag3Au", "space_group": "Pm-3m", "share_of_atoms": 0.606, "formation_energy_eV_per_atom": -0.059, "structure_is_from": "the Materials Project"}, {"formula": "Au7Al4", "space_group": "P2_1/m", "share_of_atoms": 0.267, "formation_energy_eV_per_atom": -0.349, "structure_is_from": "our own calculations"}, {"formula": "AuAl2", "space_group": "Fm-3m", "share_of_atoms": 0.127, "formation_energy_eV_per_atom": -0.483, "structure_is_from": "the Materials Project"}], "energy_above_that_mixture_meV_per_atom": 42}, "structure": {"cell": {"a": 7.297, "b": 2.887, "c": 9.067, "beta": 94.06}, "sites": [["Ag", "1a", 0, 0, 0], ["Ag", "2m", 0.0328, 0, 0.3277], ["Ag", "2m", 0.3255, 0, 0.8542], ["Au", "2n", 0.2769, 0.5, 0.5659], ["Au", "2n", 0.3057, 0.5, 0.1309], ["Al", "2m", 0.4176, 0, 0.3534]], "relaxed_in": "r²SCAN", "before_relaxation": {"source": "a calculated one from the Alexandria database", "space_group": "P2/m", "cell": {"a": 7.393, "b": 2.912, "c": 9.142, "beta": 93.75}, "sites": [["Ag", "1a", 0, 0, 0], ["Ag", "2m", 0.0348, 0, 0.329], ["Ag", "2m", 0.3271, 0, 0.8537], ["Au", "2n", 0.2773, 0.5, 0.5653], ["Au", "2n", 0.3056, 0.5, 0.1311], ["Al", "2m", 0.4183, 0, 0.353]]}}, "notes_on_the_results": {"notes": ["No lower state came from starting with parallel spins."]}, "run_times": {"relaxation_and_ground_state": ["The learned potential PET-MAD, first guess at the structure, which DFT may not use (11 atoms): 17 s on 4 vCPUs (Intel Xeon).", "Our DFT code, r²SCAN single point, 2 runs (11 atoms): 14 s (48 k-points, spin-polarised) and 21 s (168 k-points, light settings) on 4 vCPUs (Intel Xeon).", "Our DFT code, r²SCAN single point, 3 runs (11 atoms): from 9 s (168 k-points, spin-polarised, light settings) to 16 s (440 k-points) on 16 vCPUs, summing to 35 s.", "Our DFT code, r²SCAN relaxation, 2 runs (11 atoms, 4 steps): 14 s (200 k-points) and 17 s (440 k-points) on 16 vCPUs (AMD EPYC).", "Our DFT code, r²SCAN single point with band energies (11 atoms, 240 k-points, bands at 332 k-points): 18 s on 16 vCPUs (Intel Xeon).", "Our DFT code, r²SCAN single point with density of states (11 atoms, 96 k-points, 768-point k-mesh for the density of states): 14 s on 16 vCPUs (AMD EPYC).", "Our DFT code, r²SCAN+SOC single point with density of states (11 atoms, 96 k-points, 768-point k-mesh for the density of states): 45 s on 16 vCPUs (AMD EPYC).", "Together these used 42 vCPU-minutes."]}}